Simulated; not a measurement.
{"formula": "Gd2NF3", "space_group": "Ibam", "property": "Mössbauer parameters", "of": {"nucleus": "155Gd"}, "method": {"name": "r²SCAN", "program": "dft", "known_error": "In our tests its isomer shifts missed 17 measured ones by 0.02 mm/s on average, of a range of 0.7."}, "notes": ["The parameters are for atoms at rest. Velocities are for the γ ray of 86.5 keV. The coupling is eQVzz, for the ground level's tabulated quadrupole moment Q of +1270 mb (Stone, IAEA, INDC(NDS)-0833, 2021).", "The isomer shift is against a source in SmPd₃, from the density at the nucleus by a straight line that is fitted to the measured shifts of 17 sites. Thirteen of those sites are in closely related silicides, and none is in an oxide. In our tests on three metals, Vzz was 0.4 to 1.6 times the measured one.", "Spin–orbit coupling is left out, which can move the gradients at and beside Gd. In our tests it moved some heavy elements' by next to nothing, and Bi's in Bi₂Se₃ by over half.", "The gradients are those of the magnetic state, whose order, uneven filling of the orbitals or slight distortion can give a site a gradient or an asymmetry that the structure's symmetry forbids.", "The remaining notes are on the crystal's structure and ground state.", "The gap of a halide in r²SCAN is typically 25 to 35% too narrow, by our tests.", "r²SCAN can choose the wrong magnetic order, or give one to a crystal that really has none."], "structure": {"cell": {"a": 5.804, "b": 10.983, "c": 5.824}, "sites": [["Gd", "8j", 0.2259, 0.1003, 0], ["N", "4a", 0, 0, 0.25], ["F", "4b", 0.5, 0, 0.25], ["F", "8j", 0.0851, 0.2884, 0]], "relaxed_in": "r²SCAN", "starting_structure": "a calculated one, made by putting other elements into a structure from the Materials Project or the Crystallography Open Database and relaxing it with the learned potential PET-OMat"}, "values": {"sites": {"Gd": {"isomer_shift_mm_per_s": 0.52, "quadrupole_coupling_mm_per_s": -8.46, "Vzz_1e21_V_per_m2": -19.2, "asymmetry": 0.16, "Vzz_axis": "towards a neighbouring F"}}}, "ground_state": {"method": "r²SCAN", "program": "dft", "energy_above_hull_meV_per_atom": 70, "magnetic_order": "antiferromagnetic"}, "notes_on_the_results": {"notes": ["No hyperfine field is given, since in our tests at Eu and Gd its contact part was 3 to 8 times the whole measured field.", "The remaining notes are on the crystal's structure and ground state.", "The crystal lies 70 meV per atom above another structure of this formula, one built by analogy with a form of La₂NF₃, in space group C2/m."]}, "run_times": {"this_property": ["r²SCAN single point with electric field gradients (12 atoms, 200 k-points, spin-polarised): 71 s on 4 vCPUs (AMD EPYC)."]}}